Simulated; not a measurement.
{"formula": "Sc3PtC", "space_group": "Pm-3m", "property": "electric field gradients and quadrupole couplings", "method": {"name": "r²SCAN", "program": "dft", "known_error": "These runs use the DFT code's usual PAW data, as the ground state did."}, "notes": ["The gradients are for atoms at rest. Vzz is the tensor's principal value of largest size. A coupling is the size of eQVzz/h, for the isotope's tabulated quadrupole moment Q (Stone, IAEA, INDC(NDS)-0833, 2021).", "Spin–orbit coupling is left out, which can move the gradients at and beside Pt. In our tests it moved some heavy elements' by next to nothing, and Bi's in Bi₂Se₃ by over half.", "We haven't compared a gradient at Pt with measurement, so the known error doesn't cover it.", "The gradients are those of the magnetic state, whose order, uneven filling of the orbitals or slight distortion can give a site a gradient or an asymmetry that the structure's symmetry forbids. Where it makes a site's atoms differ, the largest is given. An NQR line leaves out the hyperfine field of that order, which would split it."], "caution": "Some of these results are doubtful; see the notes after them.", "structure": {"cell": {"a": 4.427}, "sites": [["Sc", "3c", 0, 0.5, 0.5], ["Pt", "1a", 0, 0, 0], ["C", "1b", 0.5, 0.5, 0.5]], "relaxed_in": "r²SCAN", "starting_structure": "a calculated one from the Alexandria database"}, "values": {"sites": {"Sc": {"Vzz_1e21_V_per_m2": -12.4, "asymmetry": 0.0, "Vzz_axis": "along ⟨100⟩ (towards a neighbouring C)", "isotope": "45Sc", "quadrupole_coupling_size_MHz": 65.8, "highest_NQR_line_MHz": 14.1}, "Pt": {"Vzz_1e21_V_per_m2": -0.39, "asymmetry": 0.0}, "C": {"Vzz_1e21_V_per_m2": -0.01}}}, "ground_state": {"method": "r²SCAN", "program": "dft", "energy_above_hull_meV_per_atom": 85, "magnetic_order": "antiferromagnetic"}, "notes_on_the_results": {"notes": ["Among the atoms of Sc, Vzz lies along 3 different directions.", "The gradient at Pt is what is left of large parts that cancel.", "At Pt and C, a coarser mesh of k-points may change the gradient by up to a quarter, or by 0.04 × 10²¹ V/m² where it is small.", "At C the asymmetry comes out as 0.00. Only Vzz is given as a value, and it shows only that the gradient is near zero, since in a metal so small a one may be mostly the k-mesh's noise.", "The remaining notes are on the crystal's structure and ground state.", "Another structure of this formula, one built by analogy with a form of Sc₃AgC, in space group Imma, lies 79 meV per atom below the crystal.", "DFT often gives a metal weak moments that the real one lacks, so this one's may not be real."]}, "run_times": {"this_property": ["r²SCAN single point with electric field gradients (10 atoms, 2,366 k-points, spin-polarised): 2.7 min on 16 vCPUs (Intel Xeon).", "r²SCAN single point with electric field gradients on a coarser k-mesh as a check (10 atoms, 1,000 k-points, spin-polarised): 3.7 min on 4 vCPUs (Intel Xeon).", "Together these used 58 vCPU-minutes."]}}